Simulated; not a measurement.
{"formula": "BaUCl6", "space_group": "R-3", "property": "effective masses", "method": {"name": "r²SCAN+U without spin–orbit coupling or phonons, as the bare bands' conductivity masses, averaged over each edge's carriers at 300 K", "program": "The DFT code and BoltzTraP2 26.3.1"}, "notes": ["A carrier's mass is the harmonic mean over directions.", "The distance to the next band is the least at one k-point, among the states within 0.1 eV of the edge.", "A density-of-states mass is that of one band with both spins which would hold as many carriers.", "The moments are held in their order, which a real crystal may have lost at 300 K. Another order, even of nearly the same energy, can halve or double a heavy mass.", "These masses can depend strongly on the U, and with the same U two codes differed by a quarter in one of our tests. Real carriers in such a crystal may hop as small polarons, which are left out.", "In reality an actinide's 5f bands are much changed by spin–orbit coupling and by correlation, which are left out, so the figures for any edge that is made of them are only a rough guide.", "Coordinates of k are in the reciprocal axes of the conventional cell.", "The remaining notes are on the crystal's structure and ground state.", "The ground state's moments on uranium are the spins alone, without the orbital moments that spin–orbit coupling brings. The real moments on uranium, and their order, may be quite different, or they may vanish.", "In our tests on UO₂, CeO₂ and CeF₃, the gap in r²SCAN+U was about 1 to 3 eV too narrow (against the measured gaps in Chen and Kaltsoyannis, J. Phys. Chem. C 126, 11426, 2022; Lukens et al., Chemical Science, 2023; and Itoh et al., Journal of Luminescence, 2009).", "With spin–orbit coupling a gap in r²SCAN+U is usually too narrow, so it needn't be nearer the real one than the gap without.", "r²SCAN+U can choose the wrong magnetic order, or give one to a crystal that really has none."], "caution": "Some of these results are doubtful; see the notes after them.", "structure": {"cell": {"a": 6.872, "c": 19.933}, "sites": [["Ba", "3a", 0, 0, 0], ["U", "3b", 0, 0, 0.5], ["Cl", "18f", 0.0318, 0.3256, 0.4223]], "relaxed_in": "r²SCAN+U (U = 1 eV on uranium)", "starting_structure": "a calculated one from the Alexandria database"}, "values": {"electron_mass_mₑ": 37, "electron_masses_by_direction_mₑ": {"in the ab plane": 34, "along c": 44}, "electron_density_of_states_mass_mₑ": 17, "effective_density_of_conduction_states_at_300_K_per_cm3": 1.7e+21, "conduction_bottom_at": "zone-boundary point k = (0.5, 0, 0.5)", "distance_to_the_next_conduction_band_of_its_spin_eV": 0.0, "distance_to_the_conduction_bottom_of_the_other_spin_eV": 0.91, "hole_mass_mₑ": 30, "hole_masses_by_direction_mₑ": {"in the ab plane": 27, "along c": 38}, "hole_density_of_states_mass_mₑ": 12, "effective_density_of_valence_states_at_300_K_per_cm3": 1e+21, "valence_top_at": "zone-boundary point k = (0, 0.5, 1)", "distance_to_the_next_valence_band_of_its_spin_eV": 0.04, "distance_to_the_valence_top_of_the_other_spin_eV": 1.43}, "ground_state": {"method": "r²SCAN+U", "program": "dft", "energy_above_hull_meV_per_atom": 34, "magnetic_order": "ferromagnetic", "kind_of_order_is_decided_in_this_method": false}, "notes_on_the_results": {"notes": ["The gap of these bands, 1.90 eV, is well under HSE06's, 3.29, so their edges may be other states than the real ones, or have other shapes.", "A check of the slopes at some points suggests that the interpolation makes the electrons about 8% too heavy.", "The remaining notes are on the crystal's structure and ground state.", "The magnetic order is undecided, since the lowest states are too close to rank with confidence."], "on_the_method": {"known_error": "We have no test on magnets or on bands as narrow as its electrons' and holes', whose masses depend strongly on the functional and the U, and whose real carriers often hop as small polarons."}}, "run_times": {"this_property": ["r²SCAN+U single point with band energies, 4 runs (8 atoms, 200 k-points, spin-polarised): from 34 s (bands at 47 k-points) to 68 s (bands at 320 k-points) on 16 vCPUs (Intel Xeon), summing to 3.5 min.", "BoltzTraP2, band interpolation and Boltzmann transport (8 atoms, 4 bands, 47 irreducible k-points): 4 s on 4 vCPUs (Intel Xeon).", "Together these used 56 vCPU-minutes."]}}